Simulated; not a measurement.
{"material": "amorphous Ge₅Te₈₈Se₇", "nominal_atomic_percent": {"Ge": 5.0, "Se": 7.0, "Te": 88.0}, "how_its_cells_were_made": "A learned potential (a NEP) cooled 6 melts of about 100 atoms (starting temperature 1200 K) at 0.7 K/ps, under 0.3 GPa, and another, PET-MAD, annealed them. VASP, in r²SCAN+rVV10 without spin, then relaxed each glass's atoms and volume at 0 K. The melts were cooled under a load, which was chosen to bring six trial glasses near their measured densities. So fast a quench leaves more disorder than a real glass has, and the composition may really crystallise or unmix.", "cell": "Number 3 of 6. One cell's values scatter about the glass's.", "atoms_in_the_cell": {"Ge": 5, "Se": 7, "Te": 88}, "structure": {"method": "A learned potential's quench, last relaxed in r²SCAN+rVV10 by our DFT code.", "cubic_cell_side_angstrom": 15.312, "positions_angstrom": {"Ge": [[13.31, 11.92, 4.43], [9.13, 15.07, 1.26], [13.85, 9.01, 2.2], [13.33, 13.09, 7.82], [9.56, 3.64, 5.91]], "Se": [[14.14, 11.19, 6.57], [12.14, 10.1, 3.43], [11.05, 13.15, 7.18], [7.85, 4.2, 4.37], [4.56, 6.25, 2.03], [13.03, 8.75, 15.31], [5.05, 2.39, 12.43]], "Te": [[10.99, 4.37, 11.5], [7.88, 9.28, 6.24], [2.16, 9.87, 6.02], [2.08, 3.86, 14.46], [2.14, 13.85, 10.34], [10.51, 9.49, 7.09], [14.27, 0.05, 6.86], [10.46, 6.68, 2.23], [11.73, 6.99, 7.14], [10.49, 2.96, 2.0], [3.76, 9.58, 8.36], [0.64, 0.6, 12.25], [1.72, 6.54, 2.42], [2.34, 3.14, 2.15], [7.03, 15.23, 7.16], [6.87, 0.13, 10.83], [2.08, 5.15, 11.74], [1.08, 6.77, 14.97], [4.7, 6.79, 4.51], [7.49, 0.44, 3.19], [14.47, 9.23, 12.33], [4.85, 0.53, 5.43], [15.06, 7.32, 5.77], [6.58, 13.76, 12.94], [11.91, 3.46, 4.78], [3.24, 12.65, 15.01], [8.13, 0.92, 14.44], [4.34, 12.82, 3.94], [4.1, 12.68, 8.52], [5.86, 5.96, 8.3], [0.89, 10.11, 2.57], [8.17, 4.81, 14.78], [10.59, 13.21, 13.35], [5.06, 8.2, 11.86], [5.47, 10.95, 15.18], [10.33, 1.77, 9.55], [0.21, 4.65, 6.26], [7.42, 12.2, 6.73], [13.37, 0.33, 10.9], [7.84, 3.02, 9.19], [8.53, 7.64, 11.88], [5.16, 3.32, 1.74], [7.99, 11.53, 9.56], [15.18, 0.75, 3.77], [4.74, 9.61, 4.21], [1.49, 0.41, 7.95], [8.54, 6.64, 4.18], [9.39, 0.99, 6.0], [8.94, 7.39, 15.31], [11.62, 0.45, 1.67], [7.12, 8.29, 8.97], [7.38, 9.69, 2.99], [4.29, 2.49, 9.19], [15.21, 12.7, 2.82], [13.67, 3.47, 11.38], [13.65, 6.11, 14.93], [14.72, 12.19, 13.86], [1.56, 2.79, 9.74], [7.92, 4.26, 11.9], [14.46, 2.86, 2.06], [14.06, 3.08, 14.39], [0.15, 9.81, 9.81], [11.56, 13.87, 4.74], [4.58, 3.12, 6.5], [3.11, 6.78, 7.97], [2.57, 0.33, 2.87], [12.34, 12.39, 0.02], [3.27, 1.26, 13.8], [5.43, 0.47, 1.24], [4.81, 5.34, 12.3], [11.64, 10.18, 12.08], [5.45, 11.75, 11.08], [4.58, 8.45, 14.62], [0.26, 14.71, 14.77], [8.87, 12.52, 0.87], [11.09, 3.83, 14.52], [9.27, 14.39, 9.85], [10.73, 0.71, 13.36], [0.19, 7.27, 8.88], [2.49, 11.81, 12.48], [2.33, 12.67, 5.97], [8.72, 10.38, 12.38], [9.59, 5.3, 8.01], [13.14, 3.9, 7.39], [11.35, 7.41, 11.57], [7.36, 12.52, 3.3], [13.43, 12.82, 10.38], [14.12, 6.58, 3.11]]}}, "density": {"method": "The volume that VASP's r²SCAN+rVV10 gave after the learned potential's quench.", "known_error": "It was about 4% under the measured density in 32 chalcogenide glasses and films.", "g_per_cm3": 5.62}, "thermal_conductivity": {"method": "Calculated by the harmonic theory of Allen and Feldman, in r²SCAN+rVV10 without spin, by our plane-wave PAW DFT code. That relaxed the cell's atoms again at its volume, to 0.003 eV/Å, and found its force constants by perturbation theory, at 300 eV and Γ. They were interpolated to 4×4×4 wavevectors. The long-ranged forces of the Born charges are left out in this cell, where the filled and empty levels at that k-point, which may be a defect's, lie within 0.5 eV, and the levels there are smeared by 0.05 eV. A mode's diffusivity sums its couplings to the others by the heat flux, and we gave that sum's delta function a Gaussian's standard deviation of 0.26 meV, which is four spacings of the lower half of the modes. The modes have Bose–Einstein statistics, and the structure is frozen at every temperature. Anharmonicity, the long free paths of sound waves, any electrons' heat and a film's interfaces are left out.", "known_error": "It usually reads low, and it failed its check on changes. For about 35 chalcogenide glasses and films at room temperature, it gave a median of about 0.75 of the measured value, and 0.6 to 1.15 for eight in ten. Most bulk selenides read about 0.7, as did Ge₂Sb₂Te₅, the best-measured film, while one laboratory's films and two Te-rich glasses mostly read high. It followed the changes among bulk Ge–Ga–Se glasses, but among like tellurides it did worse than assuming none. Other temperatures are unchecked, and many such glasses soften or crystallise below 600 K.", "cautions": ["Some of these results are doubtful; see the notes after them."], "at_300_k_w_per_m_k": 0.152, "along_x_y_and_z_at_300_k_w_per_m_k": [0.145, 0.162, 0.15], "by_temperature_w_per_m_k": {"100 K": 0.145, "150 K": 0.15, "200 K": 0.151, "250 K": 0.152, "300 K": 0.152, "400 K": 0.153, "500 K": 0.153, "600 K": 0.153}, "notes_on_the_results": {"cautions": ["In this cell, some interpolated modes away from Γ are imaginary, and are left out.", "In this cell, halving or doubling the Gaussian changes the value at 300 K by 12%.", "In this cell, halving or doubling the Gaussian changes the value at 100 K by 13%."]}}, "run_times": ["r²SCAN+rVV10 relaxation, perturbation theory and Allen–Feldman sums in our DFT code (100 atoms): 3,500 s on 16 vCPUs (AMD EPYC)."]}